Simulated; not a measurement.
{"formula": "Sc2CuGa2", "space_group": "C2/m", "property": "plasma frequency and Fermi velocity", "method": {"name": "r²SCAN", "program": "The DFT code and BoltzTraP2 26.3.1", "known_error": "In our tests on 28 metals, its plasma frequencies missed the measured ones by 13% in the median and were mostly too high, most of all in the magnets Fe and FeSn, at 1.7 and 2.6 times the measured."}, "notes": ["BoltzTraP2 interpolated the bands from 884 irreducible k-points. The sums over the Fermi surface are at 300 K, without spin–orbit coupling. The plasma frequency is Drude's, unscreened. All electrons are taken to have one mean free path λ, which isn't calculated. Correlations that make electrons heavier are left out."], "values": {"plasma_frequency_eV": 2.9, "rms_fermi_velocity_1e5_m_per_s": 3.42, "resistivity_times_mean_free_path_1e-16_ohm_m2": 21.5, "lowest_plasma_frequency_eV": 2.26, "highest_plasma_frequency_eV": 3.5, "resistivity_times_mean_free_path_along_best_axis_1e-16_ohm_m2": 15.3, "resistivity_times_mean_free_path_along_worst_axis_1e-16_ohm_m2": 33.3}, "structure": {"cell": {"a": 9.936, "b": 4.124, "c": 9.77, "beta": 117.05}, "sites": [["Sc", "4i", 0.0138, 0, 0.3324], ["Sc", "4i", 0.1803, 0, 0.1041], ["Cu", "4i", 0.2772, 0, 0.6553], ["Ga", "4i", 0.3558, 0, 0.4328], ["Ga", "4i", 0.4739, 0, 0.1171]], "relaxed_in": "r²SCAN", "starting_structure": "a calculated one from the Alexandria database"}, "ground_state": {"method": "r²SCAN", "program": "dft", "energy_above_hull_meV_per_atom": 13, "magnetic_order": "none"}, "notes_on_the_results": {"notes": ["The plasma frequency is 3.50 eV along b, 2.81 at 10° from [10−1] and 2.26 at 11° from [101], with a root mean square of 2.90. On their own k-mesh, these sums have 0.49 states per eV and atom at the Fermi level.", "The resistivity times λ is 15.3 × 10⁻¹⁶ Ω m² along b, 22.6 at 20° from a and 33.3 at 20° from the normal to the ab plane, with a harmonic mean of 21.5."]}, "run_times": {"this_property": ["r²SCAN single point with band energies, 5 runs (10 atoms, 288 k-points): from 11 s (bands at 134 k-points) to 31 s (bands at 884 k-points) on 16 vCPUs (AMD EPYC), summing to 1.7 min.", "BoltzTraP2, band interpolation and Boltzmann transport, 3 runs (10 atoms, 8 bands): from 4 s (134 irreducible k-points) to 6 s (884 irreducible k-points) on 4 vCPUs (AMD EPYC), summing to 14 s.", "Together these used 29 vCPU-minutes."]}}